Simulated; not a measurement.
{"formula": "Na4MgNi4O10", "space_group": "P1", "property": "orbital make-up of the electronic states", "method": {"name": "r²SCAN+U (U = 2.4 eV on Ni), with Löwdin's projections of the states", "program": "our DFT code", "known_error": "In our tests on eleven compounds of Cr to Ni, VASP's U, which acts on other orbitals than our DFT code's, gave the d states 1 to 9 points more of the valence edge, in one made the lowest empty state another band's, and moved the d states' centre up by up to 0.4 eV and the anion's p down by up to 0.6 in the five where those were compared, while another choice of orbitals often changes a share by 10 to 60% of itself."}, "notes": ["Our DFT code projects the states on free atoms' orbitals, made orthogonal by Löwdin's method, and our own script averages over energy, so counts and shares are approximate.", "A shell's centre is the mean energy of the middle 80% of its filled states, over all its element's atoms, and its marks are the means around their 10% and 90% points. Its count includes its share of the bonds, so a formally empty shell has one too.", "What a shell has below the lowest energy that is counted, as in the 2s bands of N, O and F, is left out, so its count can be short.", "Energies are from the valence-band top, and states are counted down to −12 eV. A shell may have gaps between its marks, so its centre is a mean and needn't be a level. Weight in a distant band can pull a mark far out, and the centre too.", "The U lowers the filled states of the shell that it acts on and raises the empty ones, so these figures depend on its size.", "The shares of the highest filled and the lowest empty state are means over any states that are degenerate with them. Those within 0.3 eV can differ, since a flatter band nearby can outweigh that state.", "The rest of the states lies in shells that aren't named, such as most elements' outer s, or in no orbital, as between the atoms. Most metals' empty p shells aren't projected on, so their neighbours' counts and shares take in part of that weight.", "The remaining notes are on the crystal's structure and ground state.", "In our tests on oxides, the gap in r²SCAN with a U missed measured ones by 0.5 eV on average, and was about as often too wide as too narrow.", "r²SCAN+U can choose the wrong magnetic order, or give one to a crystal that really has none."], "caution": "The crystal's structure or ground state is in some doubt; see the notes after the results.", "structure": {"cell": {"a": 4.966, "b": 6.27, "c": 6.96, "alpha": 109.45, "beta": 96.54, "gamma": 104.39}, "sites": [["Na", "1a", 0, 0, 0], ["Na", "1a", 0.1949, 0.4328, 0.4415], ["Na", "1a", 0.5845, 0.1939, 0.2041], ["Na", "1a", 0.787, 0.6286, 0.6313], ["Mg", "1a", 0.3952, 0.3136, 0.8164], ["Ni", "1a", 0.1921, 0.9149, 0.4149], ["Ni", "1a", 0.5918, 0.7105, 0.2171], ["Ni", "1a", 0.7924, 0.1202, 0.6158], ["Ni", "1a", 0.9904, 0.5115, 0.0224], ["O", "1a", 0.0697, 0.4416, 0.7559], ["O", "1a", 0.0843, 0.9928, 0.6731], ["O", "1a", 0.2833, 0.8192, 0.148], ["O", "1a", 0.2966, 0.4114, 0.1118], ["O", "1a", 0.505, 0.8003, 0.4835], ["O", "1a", 0.5048, 0.239, 0.5341], ["O", "1a", 0.7024, 0.6353, 0.9592], ["O", "1a", 0.7303, 0.2123, 0.9125], ["O", "1a", 0.8771, 0.0101, 0.32], ["O", "1a", 0.8776, 0.5833, 0.2837]], "relaxed_in": "r²SCAN+U (U = 2.4 eV on Ni)", "starting_structure": "a calculated one from the Materials Project"}, "values": {"filled_shells": {"Ni 3d": {"electrons_per_atom": 8.0, "centre_eV": -3.91, "lower_mark_eV": -6.0, "upper_mark_eV": -1.7}, "O 2p": {"electrons_per_atom": 5.1, "centre_eV": -3.21, "lower_mark_eV": -5.8, "upper_mark_eV": -1.2}}, "shares_within_0.3_eV_of_the_valence_band_top_percent": {"O 2p": 71, "Ni 3d": 26, "the rest": 3}, "shares_within_0.3_eV_of_the_conduction_band_bottom_percent": {"O 2p": 49, "Ni 3d": 45, "the rest": 6}, "shares_of_the_highest_filled_state_percent": {"O 2p": 73, "Ni 3d": 24, "the rest": 2}, "shares_of_the_lowest_empty_state_percent": {"Ni 3d": 49, "O 2p": 42, "the rest": 10}, "other_spins_edge_below_the_valence_band_top_eV": 0.84, "other_spins_edge_above_the_conduction_band_bottom_eV": 0.29, "top_and_bottom_have_opposite_spins": false}, "ground_state": {"method": "r²SCAN+U", "program": "our DFT code", "energy_above_hull_meV_per_atom": 11, "magnetic_order": "ferromagnetic", "kind_of_order_is_decided_in_this_method": false}, "notes_on_the_results": {"notes": ["The remaining notes are on the crystal's structure and ground state.", "Learned potentials relaxed some other structures of this formula and put them higher, and DFT didn't calculate them, so one may still be lower.", "The magnetic order is undecided, since the lowest states are too close to rank with confidence.", "The gap depends on the order: in r²SCAN+U and on the same k-points, another state, with opposed spins and no net moment, has a gap that is 0.13 eV wider.", "The electrons with a U may settle in several states, and this is the lowest that a search found in this cell."]}, "run_times": {"this_property": ["Our DFT code, r²SCAN+U single point with density of states (19 atoms, 150 k-points, 1,080-point k-mesh for the density of states, spin-polarised): 9.1 min on 16 vCPUs (Intel Xeon)."]}}